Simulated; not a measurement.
{"formula": "Rb4SiO4", "space_group": "C2/c", "property": "effective masses", "method": {"name": "r²SCAN without spin–orbit coupling or phonons, as the bare bands' conductivity masses, averaged over each edge's carriers at 300 K", "program": "The DFT code and BoltzTraP2 26.3.1", "known_error": "We have no test on bands as narrow as its holes', whose masses depend strongly on the functional, and whose real carriers often hop as small polarons, while in our tests the electrons' masses of 12 semiconductors were 8% off HSE06's."}, "notes": ["A carrier's mass is the harmonic mean over directions.", "The distance to the next band is the least at one k-point, among the states within 0.1 eV of the edge.", "Values are capped at 50 mₑ. A heavier mass is only rough, and the interpolation's noise can make it far too light.", "Coordinates of k are in the reciprocal axes of the conventional cell.", "The remaining notes are on the crystal's structure and ground state.", "The gap in r²SCAN is typically 20 to 30% too narrow, by our tests."], "values": {"electron_mass_mₑ": 0.47, "electron_masses_by_direction_mₑ": {"at 7° from c": 0.48, "across that direction": 0.46}, "electron_density_of_states_mass_mₑ": 0.46, "effective_density_of_conduction_states_at_300_K_per_cm3": 7.8e+18, "conduction_bottom_at": "Γ", "distance_to_the_next_conduction_band_eV": 1.14, "hole_mass_mₑ": 8.0, "hole_masses_by_direction_mₑ": {"at 6° from the normal to the bc plane": 3.1, "at 6° from c": 28, "along b": "over 50"}, "hole_density_of_states_mass_mₑ": 12, "effective_density_of_valence_states_at_300_K_per_cm3": 1.1e+21, "valence_top_at": "near k = (0.48, 0.09, 0.18)", "distance_to_the_next_valence_band_eV": 0.01}, "structure": {"cell": {"a": 6.74, "b": 12.029, "c": 9.265, "beta": 106.03}, "sites": [["Rb", "8f", 0.1271, 0.1119, 0.4501], ["Rb", "8f", 0.2041, 0.3615, 0.1358], ["Si", "4e", 0, 0.6338, 0.25], ["O", "8f", 0.0597, 0.2832, 0.6254], ["O", "8f", 0.2014, 0.4445, 0.8326]], "relaxed_in": "r²SCAN", "starting_structure": "a calculated one from the Alexandria database"}, "ground_state": {"method": "r²SCAN", "program": "dft", "energy_above_hull_meV_per_atom": 0, "magnetic_order": "none"}, "notes_on_the_results": {"notes": ["Holes, whose edge lies at a point near k = (0.48, 0.09, 0.18): 3.06 mₑ at 6° from the normal to the bc plane, 27.5 at 6° from c and 81 along b, with a harmonic mean of 7.98. Their density-of-states mass, with all bands and valleys, is 12.3 mₑ. At the edge's own wavevector, the next band lies 0.09 eV lower. Among the states within 0.1 eV of the edge, that vertical distance falls to about 0.01 eV."]}, "run_times": {"this_property": ["r²SCAN single point with band energies, 5 runs (18 atoms, 24 k-points): from 8 s (bands at 78 k-points) to 26 s (bands at 320 k-points) on 16 vCPUs (AMD EPYC), summing to 74 s.", "r²SCAN single point with band energies (18 atoms, 24 k-points, bands at 1 k-point): 6 s on 4 vCPUs (AMD EPYC).", "BoltzTraP2, band interpolation and Boltzmann transport (18 atoms, 7 bands, 322 irreducible k-points): 6 s on 4 vCPUs (Intel Xeon).", "Together these used 21 vCPU-minutes."]}}